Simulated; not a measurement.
{"formula": "Sr2Pt2Zn15", "space_group": "R-3m", "property": "plasma frequency and Fermi velocity", "method": {"name": "r²SCAN", "program": "The DFT code and BoltzTraP2 26.3.1", "known_error": "In our tests on 28 metals, its plasma frequencies missed the measured ones by 13% in the median and were mostly too high, most of all in the magnets Fe and FeSn, at 1.7 and 2.6 times the measured."}, "notes": ["BoltzTraP2 interpolated the bands from 3984 irreducible k-points. The sums over the Fermi surface are at 300 K, without spin–orbit coupling. The plasma frequency is Drude's, unscreened. All electrons are taken to have one mean free path λ, which isn't calculated. Correlations that make electrons heavier are left out."], "values": {"plasma_frequency_eV": 3.91, "rms_fermi_velocity_1e5_m_per_s": 6.1, "resistivity_times_mean_free_path_1e-16_ohm_m2": 21.0, "lowest_plasma_frequency_eV": 3.51, "highest_plasma_frequency_eV": 4.62, "resistivity_times_mean_free_path_along_best_axis_1e-16_ohm_m2": 15.8, "resistivity_times_mean_free_path_along_worst_axis_1e-16_ohm_m2": 25.0}, "structure": {"cell": {"a": 9.068, "c": 13.182}, "sites": [["Sr", "6c", 0, 0, 0.3419], ["Pt", "6c", 0, 0, 0.1093], ["Zn", "9d", 0.5, 0, 0.5], ["Zn", "18f", 0.2813, 0, 0], ["Zn", "18h", 0.1652, 0.8348, 0.1783]], "relaxed_in": "r²SCAN", "starting_structure": "a calculated one from the Alexandria database"}, "ground_state": {"method": "r²SCAN", "program": "dft", "energy_above_hull_meV_per_atom": 67, "magnetic_order": "none"}, "notes_on_the_results": {"notes": ["The plasma frequency is 3.51 eV in the ab plane and 4.62 along c, with a root mean square of 3.91. On their own k-mesh, these sums have 0.26 states per eV and atom at the Fermi level.", "The resistivity times λ is 25.0 × 10⁻¹⁶ Ω m² in the ab plane and 15.8 along c, with a harmonic mean of 21.0."]}, "run_times": {"this_property": ["r²SCAN single point with band energies, 13 runs (19 atoms, 175 k-points): from 22 s (bands at 35 k-points) to 3.8 min (bands at 1,328 k-points) on 16 vCPUs, summing to 22 min.", "BoltzTraP2, band interpolation and Boltzmann transport, 5 runs (19 atoms, 9 bands): from 5 s (35 irreducible k-points) to 16 s (1,353 irreducible k-points) on 4 vCPUs (Intel Xeon), summing to 40 s.", "BoltzTraP2, band interpolation and Boltzmann transport (19 atoms, 9 bands, 3,984 irreducible k-points): 84 s on 32 vCPUs (AMD EPYC).", "Together these used 6.7 vCPU-hours."]}}